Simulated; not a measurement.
{"formula": "BiMgO3", "space_group": "P2_1/c", "property": "Seebeck coefficient against doping and temperature", "of": {"carriers": "holes"}, "method": {"name": "Boltzmann equation at a constant relaxation time, on HSE06's bands with spin–orbit coupling, as our own script fitted them to its levels and r²SCAN's", "program": "The DFT code and BoltzTraP2 26.3.1", "known_error": "In our only tests with gaps over 1 eV in r²SCAN, on three oxides and TiCoSb, whose gaps reach 2.2 eV, it fell short of all 14 measured coefficients, typically by a third. Our checks add no k-points between the lines that a note describes, so a value can occasionally be off by several times what they show, above all where many bands cross near an edge, as in a supercell."}, "notes": ["Each mass is that of one parabolic band with as many holes and the same conductivity or Seebeck coefficient.", "The values without an axis are for grains of all orientations side by side. In so low a symmetry the axes are the conductivity's principal ones, which are found anew at each doping and temperature.", "While one sign of carrier conducts, the coefficient depends on how the relaxation time changes with energy, and not on its length. The second set of values has scattering in proportion to the density of states, which in doped crystals missed measurements by more, nearly always falling short, and sometimes had the wrong sign.", "The highest power factor is sought among the dopings of 10¹⁷ to 10²¹ per cm³ that give the coefficient the carriers' own sign, and leave the Fermi level within 0.5 eV of the gap.", "Doping only moves the Fermi level in the static crystal's bands, which is crude at 10²¹ per cm³. Phonon drag and polarons are left out, and whether the crystal can be so doped or so heated isn't calculated.", "The remaining notes are on the crystal's structure and ground state.", "The gap in r²SCAN is typically 20 to 30% too narrow, by our tests.", "With spin–orbit coupling a gap in r²SCAN is usually too narrow, so it needn't be nearer the real one than the gap without."], "values": {"net_doping_per_cm3": [1e+18, 1e+19, 1e+20, 1e+21], "seebeck_coefficient_microvolt_per_K": {"300 K": [662, 464, 267, 87], "600 K": [732, 534, 336, 146], "900 K": [770, 571, 373, 178]}, "seebeck_coefficient_with_scattering_by_density_of_states_microvolt_per_K": {"300 K": [643, 444, 247, 55], "600 K": [698, 500, 301, 105], "900 K": [736, 538, 340, 145]}, "seebeck_coefficient_by_axis_microvolt_per_K": {"best conducting": {"300 K": [662, 464, 266, 84], "600 K": [728, 530, 332, 141], "900 K": [765, 567, 368, 173]}, "second": {"300 K": [662, 464, 266, 83], "600 K": [728, 529, 332, 139], "900 K": [763, 564, 366, 170]}, "third": {"300 K": [null, null, null, 151], "600 K": [800, 602, 406, 220], "900 K": [837, 638, 440, 241]}}, "conductivity_over_relaxation_time_1e18_per_ohm_m_s": {"300 K": [0.016, 0.16, 1.6, 14], "600 K": [0.013, 0.13, 1.3, 12], "900 K": [0.011, 0.11, 1.1, 9.5]}, "conductivity_over_relaxation_time_by_axis_1e18_per_ohm_m_s": {"best conducting": {"300 K": [0.023, 0.23, 2.3, 20], "600 K": [0.019, 0.19, 1.9, 16], "900 K": [0.015, 0.15, 1.5, 13]}, "second": {"300 K": [0.022, 0.22, 2.2, 19], "600 K": [0.018, 0.18, 1.8, 16], "900 K": [0.014, 0.14, 1.4, 13]}, "third": {"300 K": [null, null, null, 1.9], "600 K": [0.0023, 0.023, 0.23, 2.6], "900 K": [0.0026, 0.026, 0.26, 2.7]}}, "fermi_level_below_the_valence_band_top_eV": {"300 K": [-0.14, -0.08, -0.02, 0.08], "600 K": [-0.33, -0.21, -0.09, 0.05], "900 K": [-0.55, -0.37, -0.19, 0.01]}, "conductivity_mass_in_electron_masses": {"300 K": [1.8, 1.8, 1.8, 2.1], "600 K": [2.1, 2.2, 2.2, 2.4], "900 K": [2.6, 2.6, 2.7, 3.0]}, "seebeck_mass_in_electron_masses": {"300 K": [3.7, 3.7, 3.6, 3.1], "600 K": [3.2, 3.2, 3.2, 2.9], "900 K": [2.8, 2.8, 2.8, 2.6]}, "highest_power_factor_over_relaxation_time_1e10_W_per_m_K2_s": {"300 K": 14, "600 K": 25, "900 K": 30}, "doping_at_that_power_factor_per_cm3": {"300 K": 3e+20, "600 K": 7e+20, "900 K": 9e+20}, "seebeck_coefficient_at_that_power_factor_microvolt_per_K": {"300 K": 167, "600 K": 176, "900 K": 187}, "gap_of_these_bands_eV": 2.19}, "structure": {"cell": {"a": 5.603, "b": 5.657, "c": 9.811, "beta": 124.61}, "sites": [["Bi", "2a", 0, 0, 0], ["Bi", "2d", 0.5, 0, 0.5], ["Mg", "4e", 0.242, 0.0213, 0.7196], ["O", "4e", 0.1278, 0.1422, 0.4613], ["O", "4e", 0.2436, 0.6895, 0.3902], ["O", "4e", 0.4135, 0.1346, 0.2716]], "relaxed_in": "r²SCAN", "starting_structure": "a guess, made by putting other elements into another crystal's structure, and relaxing or resizing it with learned potentials"}, "ground_state": {"method": "r²SCAN", "program": "dft", "energy_above_hull_meV_per_atom": 117, "magnetic_order": "none"}, "notes_on_the_results": {"notes": ["The bands are r²SCAN's, corrected by a fit to HSE06's own levels at 38 k-points. Near the edges the fit misses a point that is left out of it by about 3 meV, on average.", "The bands have a gap of 2.19 eV, against a gap of 1.55 eV in r²SCAN with spin–orbit coupling.", "Within 0.3 eV of their top, the valence bands have maxima at the zone-boundary point k = (0.5, 0.5, −0.5) (one valley, shared by 2 bands) and at Γ (one valley, 0.12 eV lower). Here k is in the reciprocal axes of the conventional cell. Valleys with a barrier of under 15 meV between them count as one. Where two bands cross, the interpolation can make the crossing look like a valley.", "The sums count the calculated bands' states within 1.2 eV of the band edges, with BoltzTraP2's limit on the Fermi function's argument (fd._FD_XMAX) set to 60. For the second set, our script finds the mean squared velocity at each energy in bins of 0.005 meV, on up to eight randomly shifted k-meshes.", "BoltzTraP2 interpolated the bands from 885 k-points that symmetry leaves distinct, and misses further points near the edges by about 1 meV. The crystal's lattice planes lie up to 8.1 Å apart, so each k-point near a band edge was put on a line of 12 across the zone, at right angles to those planes. As a check, the sums were repeated with lines of half as many, and with a Fourier series that is smoother from one line to the next, each time with other random shifts. That changes the given tables of Seebeck coefficients and conductivities by 3% or less, with a coefficient's size taken as at least 86 μV/K and at most 500. Any that it changes by over 5%, or doesn't give, is null, as is an axis's coefficient wherever its conductivity is. So is any mass or power factor that rests on one, or itself changes by over 10%, or whose best doping isn't settled.", "The remaining notes are on the crystal's structure and ground state.", "Another structure of this formula, one built by analogy with a form of BaBiO₃, in space group R-3, lies 18 meV per atom below the crystal."]}, "run_times": {"this_property": ["r²SCAN+SOC single point with band energies, 9 runs (20 atoms, 36 k-points): from 11 s (bands at 8 k-points) to 47 s (bands at 89 k-points) on 16 vCPUs (AMD EPYC), summing to 4.4 min.", "Gaussian-process model of a hybrid's correction to the bands, 3 runs: 1 s each on 4 vCPUs (Intel Xeon), summing to 3 s.", "HSE06+SOC single point with band energies, 3 runs (20 atoms, 18 k-points, light settings): from 53 s to 83 s (both of those: bands at 9 k-points) on 32 vCPUs (AMD EPYC), summing to 3.5 min.", "r²SCAN+SOC single point with band energies, 6 runs (20 atoms, 36 k-points): from 46 s to 3.1 min (both of those: bands at 86 k-points) on 16 vCPUs (Intel Xeon), summing to 7.8 min.", "BoltzTraP2, band interpolation and Boltzmann transport, 3 runs (20 atoms, 4 bands): from 9 s (552 irreducible k-points) to 11 s (885 irreducible k-points) on 4 vCPUs (AMD EPYC), summing to 30 s.", "BoltzTraP2, band interpolation and search for valleys (20 atoms, 4 bands, 379 irreducible k-points): 4 s on 4 vCPUs (AMD EPYC).", "Together these used 5.1 vCPU-hours."]}}